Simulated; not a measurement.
{"formula": "Fe2CoSnC", "space_group": "Cmmm", "property": "electric field gradients and quadrupole couplings", "method": {"name": "r²SCAN", "program": "dft", "known_error": "In our tests on 74 crystals, none a known magnet or with a U, 83 quadrupole couplings lay typically 10% from the measured ones, but small ones can be far off, and in four salts with nearly degenerate d orbitals Fe's Mössbauer splittings were mostly 1.6 to 3 times too large."}, "notes": ["The gradients are for atoms at rest. Vzz is the tensor's principal value of largest size. A coupling is the size of eQVzz/h, for the isotope's tabulated quadrupole moment Q (Stone, IAEA, INDC(NDS)-0833, 2021).", "Spin–orbit coupling is left out, which can move the gradients at and beside Sn. In our tests it moved some heavy elements' by next to nothing, and Bi's in Bi₂Se₃ by over half.", "The gradients are those of the magnetic state, whose order, uneven filling of the orbitals or slight distortion can give a site a gradient or an asymmetry that the structure's symmetry forbids. Where it makes a site's atoms differ, the largest is given. An NQR line leaves out the hyperfine field of that order, which would split it.", "The remaining notes are on the crystal's structure and ground state.", "r²SCAN puts the magnetic metals Cr, Fe and Co too low in energy beside many of their compounds, so one that has been made can seem unstable, most of all where that element is among its competing phases. r²SCAN puts grey tin, the reference for Sn, about 0.1 eV per atom too far below white tin, the metal (against the real difference in Mehl et al., arXiv:2010.07168). So a metal's formation energy can be about 0.1 eV too high for each Sn atom, as our fit to measured intermetallics also finds, with a wide scatter. That changes its energy above the hull only where elemental Sn is a competing phase.", "r²SCAN can give a metal moments that are too large, or that the real one lacks, and can choose the wrong order."], "caution": "Some of these results are doubtful; see the notes after them.", "structure": {"cell": {"a": 5.32, "b": 5.695, "c": 3.89}, "sites": [["Fe", "4e", 0.25, 0.25, 0], ["Co", "2c", 0.5, 0, 0.5], ["Sn", "2d", 0, 0, 0.5], ["C", "2b", 0.5, 0, 0]], "relaxed_in": "r²SCAN", "starting_structure": "a calculated one from the Alexandria database"}, "values": {"sites": {"Fe": {"Vzz_1e21_V_per_m2": -8.55, "asymmetry": 0.24}, "Co": {"Vzz_1e21_V_per_m2": -0.88, "asymmetry": 0.75, "Vzz_axis": "along b", "isotope": "59Co", "quadrupole_coupling_size_MHz": 8.91, "highest_NQR_line_MHz": 1.8}, "Sn": {"Vzz_1e21_V_per_m2": 5.13, "asymmetry": 0.45}, "C": {"Vzz_1e21_V_per_m2": 0.31, "asymmetry": 0.43}}}, "ground_state": {"method": "r²SCAN", "program": "dft", "energy_above_hull_meV_per_atom": 265, "magnetic_order": "antiferromagnetic"}, "notes_on_the_results": {"notes": ["By Löwdin's projections, Co's d orbitals hold 7.97 electrons, and dxy + dx²−y² − (dxz + dyz)/2 − dz² is −0.25, with z along the axis of Vzz. These counts move charge from anions to cations, so they compare only between sites with like neighbours, and to about 0.03 electron. A positive imbalance makes Vzz more positive, but uneven p orbitals, which aren't counted, often outweigh it.", "At Fe, Sn and C, a coarser mesh of k-points may change the gradient by up to a quarter, or by 0.04 × 10²¹ V/m² where it is small.", "The remaining notes are on the crystal's structure and ground state.", "The crystal's relaxation began in space group P4/mmm with 5 atoms in the primitive cell, and didn't keep that symmetry."]}, "run_times": {"this_property": ["r²SCAN single point with electric field gradients, 2 runs (10 atoms, spin-polarised): 92 s (1,536 k-points) and 3.2 min (3,456 k-points) on 16 vCPUs (Intel Xeon).", "r²SCAN single point (10 atoms, 800 k-points, spin-polarised): 29 s on 16 vCPUs (AMD EPYC).", "Together these used 83 vCPU-minutes."]}}